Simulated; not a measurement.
{"formula": "Cs2TiCl6", "space_group": "Fm-3m", "property": "refractive index and optical absorption", "method": {"name": "r²SCAN+rVV10 by independent particles, moved to HSE06's gap, without excitons, local fields, phonons or spin–orbit coupling", "program": "dft", "known_error": "In our tests on 54 crystals with direct gaps over 1.2 eV, it missed the refractive index measured below the gap by 3% on average, while Abbe numbers were about a quarter too high, and absorption near the edge was often only half the measured."}, "notes": ["The onsets share the error of HSE06's gap. We have no test on such crystals, and in our tests on other compounds of early transition metals HSE06 was usually wider than the measured gap, mostly an edge of absorption, by 0.4 to 1.0 eV.", "The remaining notes are on the crystal's structure and ground state.", "The gap of a halide in r²SCAN+rVV10 is typically 25 to 35% too narrow, by our tests."], "structure": {"cell": {"a": 10.149}, "sites": [["Cs", "8c", 0.25, 0.25, 0.25], ["Ti", "4a", 0, 0, 0], ["Cl", "24e", 0.2318, 0, 0]], "relaxed_in": "r²SCAN+rVV10", "starting_structure": "a measured one from the Crystallography Open Database"}, "values": {"refractive_index_at_long_wavelengths": 1.87, "electronic_permittivity": 3.48, "refractive_index_at_589_nm": 1.94, "abbe_number": 15, "onset_of_direct_absorption_at_1_per_μm_eV": 3.73, "onset_above_band_gap_eV": 0.15, "onset_of_direct_absorption_at_10_per_μm_eV": 3.88, "direct_absorption_at_589_nm_per_μm": 0, "efficiency_of_an_ideal_solar_cell_0.5_μm_thick_by_direct_absorption_percent": 0.5}, "ground_state": {"method": "r²SCAN+rVV10", "program": "dft", "energy_above_hull_meV_per_atom": 0, "magnetic_order": "none"}, "notes_on_the_results": {"notes": ["Every transition is moved up by 1.05 eV, which makes the least direct gap 3.59 eV, as in HSE06. That is also its band gap, to within 0.02 eV.", "The transition across r²SCAN+rVV10's least direct gap, at X, is forbidden or nearly so: its Kane energy 2|p|²/m is under 0.01 eV. The first transition at that point whose mean Kane energy is 1 eV or more lies 2.63 eV higher.", "Up to 11 eV, the mean ε₂, smoothed, has 5 peaks, of which the lowest in energy and the most prominent are 4.3 at 4.1 eV, 4.7 at 4.5 eV, 3.9 at 5.9 eV and 3.8 at 7.4 eV."]}, "run_times": {"this_property": ["HSE06 single point (9 atoms, 4×4×4 k-mesh): 9 s on 16 vCPUs (AMD EPYC).", "r²SCAN+rVV10 single point with independent-particle optics, 2 runs (9 atoms, 4×4×4 k-mesh): 12 s (1 k-point for the optics, 25 empty bands) and 47 s (52 empty bands) on 4 vCPUs (AMD EPYC).", "Together these used 6.3 vCPU-minutes."]}}